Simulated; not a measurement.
{"series": "Adatoms on two layers of pseudomorphic Cu on Pt(111)", "what_changes": "the adatom", "about": "These values are gathered from the members' own records, and the series may have further members that aren't given here. A pair of members is compared in the methods that have both. The methods disagree on it if two put it in opposite orders, each by more than any stated margin, and it's otherwise too close to tell if one is within that margin. Signs are counted likewise. A percentage is null where the mean size is within the margin. Agreement between methods doesn't show that they're right.", "quantities": [{"quantity": "adsorption energy, in eV", "methods_and_checks": ["Plane-wave PAW in the DFT code. Sites and paths were searched on a learned potential that was corrected to each member's first method, and were converged in every semilocal one, while any hybrid's values are single points. An adsorption energy is from the clean slab and the free atom, and is negative where the atom binds. Against 26 measured adsorption energies of metal atoms, nearly all on metals, r²SCAN+rVV10's median error is 26% (0.53 eV; always guessing the measured median gives 15%), and it binds too strongly in 21. That misses our mark of 10%."], "members": [{"member": "Co", "note": "Its own record lists a doubt, and the adatom is only metastable on the surface. A rearranged structure has an adsorption energy of -4.04 eV in PBEsol.", "PBEsol": -3.838, "r²SCAN+rVV10": -3.472, "RPBE": -2.52}, {"member": "Cu", "note": "Its own record lists a doubt.", "PBEsol": -3.301, "r²SCAN+rVV10": -3.366, "RPBE": -2.325}, {"member": "Mo", "note": "Its own record lists a doubt, and the adatom is only metastable on the surface. A rearranged structure has an adsorption energy of -4.42 eV in PBEsol.", "PBEsol": -3.738, "r²SCAN+rVV10": -2.923, "RPBE": -2.303}, {"member": "Ru", "note": "Its own record lists a doubt, and the adatom is only metastable on the surface. A rearranged structure has an adsorption energy of -5.48 eV in PBEsol.", "PBEsol": -4.987, "r²SCAN+rVV10": -4.273, "RPBE": -3.257}, {"member": "W", "note": "Its own record lists a doubt, and the adatom is only metastable on the surface. A rearranged structure has an adsorption energy of -5.97 eV in PBEsol.", "PBEsol": -5.063, "r²SCAN+rVV10": -4.238, "RPBE": -3.462}, {"member": "Pt", "note": "Its own record lists a doubt, and the adatom is only metastable on the surface. A rearranged structure has an adsorption energy of -6.28 eV in PBEsol.", "PBEsol": -5.882, "r²SCAN+rVV10": -5.726, "RPBE": -4.345}], "agreement": {"margin": 0.02, "all methods": {"on_each_member's_sign": {"agree": 6, "disagree": 0}, "on_each_pair's_order": {"agree": 13, "disagree": 2}}, "r²SCAN+rVV10 against PBEsol": {"on_each_member's_sign": {"agree": 6, "disagree": 0}, "on_each_pair's_order": {"agree": 13, "disagree": 2}, "mean_difference": 0.468, "mean_absolute_difference_as_percent_of_the_mean_size": 11.0, "mean_absolute_difference_in_changes_between_members_as_percent_of_their_mean_size": 37.6}, "RPBE against PBEsol": {"on_each_member's_sign": {"agree": 6, "disagree": 0}, "on_each_pair's_order": {"agree": 14, "disagree": 1}, "mean_difference": 1.43, "mean_absolute_difference_as_percent_of_the_mean_size": 32.1, "mean_absolute_difference_in_changes_between_members_as_percent_of_their_mean_size": 26.2}}}]}